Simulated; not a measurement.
{"formula": "C6H15N3O7", "space_group": "P2_1", "property": "relaxed structure and formation energy", "method": {"name": "r²SCAN+rVV10", "program": "dft", "known_error": "On molecular and organic crystals with hydrogen in our tests, none with a Hubbard U, it put 14 formation energies 0.1 eV per atom below their measured enthalpies, and made volumes 5% too small, on average. Its competing phases and elements may have used any of our builds. Put on one zero, their energies agreed within 0.13 meV per atom in nine of ten, but about one magnetic run in fifty ended in another state."}, "notes": ["The hull is built from a list of measured and predicted phases of these elements, in the same method. Most of those were relaxed by a learned potential and then loosely by DFT, which in a few left the potential's cell as it was.", "The formation energy leaves out zero-point energy, which matters with so much hydrogen, and in our tests those of compounds rich in N–H bonds lay 0.06 to 0.19 eV per atom below their measured enthalpies.", "The cohesive energy is relative to free atoms, and not to free molecules.", "An organic compound can lie far above the hull and still keep, since its bonds change only over high barriers.", "The groups are judged by their atoms' distances, and leave out bonds to metals.", "A label such as C1 counts that element's sites, in the structure's order.", "The formation energy is relative to graphite, H₂ molecules, O₂ molecules and N₂ molecules.", "Our list of phases has no other structure of this formula, so none was compared.", "In a crystal of molecules, the gap in r²SCAN+rVV10 was typically 35 to 45% narrower than by G₀W₀ in our tests."], "structure": {"cell": {"a": 7.532, "b": 5.407, "c": 12.635, "beta": 94.31}, "sites": [["C", "2a", 0.054, 0, 0.3978], ["C", "2a", 0.2188, 0.9578, 0.8702], ["C", "2a", 0.2388, 0.2386, 0.8625], ["C", "2a", 0.2478, 0.0515, 0.4342], ["C", "2a", 0.297, 0.9163, 0.5374], ["C", "2a", 0.4347, 0.307, 0.8792], ["H", "2a", 0.0324, 0.5465, 0.5397], ["H", "2a", 0.0048, 0.3333, 0.932], ["H", "2a", 0.0126, 0.1094, 0.3276], ["H", "2a", 0.0348, 0.8046, 0.3783], ["H", "2a", 0.1623, 0.5533, 0.9463], ["H", "2a", 0.1747, 0.2914, 0.0195], ["H", "2a", 0.1831, 0.3041, 0.7855], ["H", "2a", 0.263, 0.9419, 0.6944], ["H", "2a", 0.2712, 0.2485, 0.4462], ["H", "2a", 0.3224, 0.0438, 0.2797], ["H", "2a", 0.3595, 0.7752, 0.3439], ["H", "2a", 0.4521, 0.5063, 0.8716], ["H", "2a", 0.4912, 0.2478, 0.9573], ["H", "2a", 0.4925, 0.0267, 0.3726], ["H", "2a", 0.5075, 0.2153, 0.8193], ["O", "2a", 0.1514, 0.6296, 0.1761], ["O", "2a", 0.188, 0.868, 0.9579], ["O", "2a", 0.2227, 0.24, 0.1668], ["O", "2a", 0.2454, 0.8296, 0.7888], ["O", "2a", 0.2582, 0.0431, 0.6195], ["O", "2a", 0.3359, 0.4667, 0.2963], ["O", "2a", 0.3577, 0.7054, 0.5374], ["N", "2a", 0.1391, 0.3614, 0.9447], ["N", "2a", 0.2351, 0.4478, 0.2127], ["N", "2a", 0.3646, 0.9661, 0.352]], "relaxed_in": "r²SCAN+rVV10", "before_relaxation": {"source": "a measured one from the Crystallography Open Database", "space_group": "P2_1", "cell": {"a": 7.858, "b": 5.452, "c": 12.828, "beta": 94.73}, "sites": [["C", "2a", 0.0651, 0, 0.3968], ["C", "2a", 0.2104, 0.9483, 0.8663], ["C", "2a", 0.2326, 0.2264, 0.8598], ["C", "2a", 0.2501, 0.0501, 0.4366], ["C", "2a", 0.295, 0.9124, 0.5378], ["C", "2a", 0.4195, 0.2935, 0.8788], ["H", "2a", 0.0085, 0.5398, 0.5494], ["H", "2a", 0.027, 0.3162, 0.9275], ["H", "2a", 0.0351, 0.0988, 0.3362], ["H", "2a", 0.0521, 0.8297, 0.3788], ["H", "2a", 0.156, 0.5102, 0.9388], ["H", "2a", 0.166, 0.2952, 0.0041], ["H", "2a", 0.1891, 0.2832, 0.7901], ["H", "2a", 0.26, 0.9472, 0.694], ["H", "2a", 0.2655, 0.2264, 0.4488], ["H", "2a", 0.335, 0.0522, 0.2937], ["H", "2a", 0.358, 0.8142, 0.3436], ["H", "2a", 0.432, 0.4683, 0.8743], ["H", "2a", 0.4622, 0.2388, 0.9471], ["H", "2a", 0.476, 0.0172, 0.3789], ["H", "2a", 0.4828, 0.2161, 0.827], ["O", "2a", 0.1695, 0.6308, 0.1669], ["O", "2a", 0.1745, 0.8585, 0.9501], ["O", "2a", 0.2351, 0.2458, 0.1639], ["O", "2a", 0.2385, 0.8224, 0.7865], ["O", "2a", 0.2507, 0.0309, 0.6177], ["O", "2a", 0.3223, 0.4701, 0.2948], ["O", "2a", 0.3594, 0.7092, 0.5379], ["N", "2a", 0.1351, 0.3468, 0.9399], ["N", "2a", 0.2396, 0.4504, 0.208], ["N", "2a", 0.3646, 0.968, 0.3565]]}}, "values": {"formation_energy_eV_per_atom": -0.541, "energy_above_hull_meV_per_atom": 240, "cohesive_energy_eV_per_atom": 4.27, "band_gap_eV": 4.25, "gap_is_direct": true, "least_direct_gap_eV": 4.25, "density_g_per_cm3": 1.56, "volume_Å3_per_atom": 8.28, "magnetic_order": "none", "covalent_groups_of_non_metals_per_formula_unit": {"C3H8NO2": 1, "C3H7NO2": 1, "NO3": 1}, "dimensions_of_bonding": 0, "is_polar": true, "nearest_neighbours_Å": {"H–N": 1.02, "C–H": 1.09, "H–O": 1.09, "C–O": 1.23, "O–N": 1.24}, "neighbours": {"C1 and C6": "3 H at 1.09 Å and 1 C at 1.52 Å", "C2 and C5": "2 O at 1.23 to 1.29 Å (124 to 127° apart) and 1 C at 1.52 to 1.53 Å", "C3 and C4": "1 H at 1.09 Å, 1 N at 1.48 to 1.49 Å and 2 C at 1.52 to 1.53 Å", "H1, H3, H4, H7, H9, H12, H13 and H15": "1 C at 1.09 Å", "H2": "1 N at 1.02 Å, facing 1 O at 2.05 Å (N–H···O 134°)", "H5": "1 N at 1.05 Å, facing 1 O at 1.72 Å (N–H···O 175°)", "H6, H10, H11 and H14": "1 N at 1.03 to 1.04 Å, facing 1 O at 1.78 to 1.89 Å (N–H···O 148 to 167°)", "H8": "2 O at 1.09 and 1.35 Å (172° apart)", "O1, O3 and O6": "1 N at 1.24 to 1.26 Å", "O2 and O7": "1 C at 1.23 to 1.25 Å", "O4": "1 C at 1.27 Å and 1 H at 1.35 Å", "O5": "1 H at 1.09 Å and 1 C at 1.29 Å", "N1 and N3": "3 H at 1.02 to 1.05 Å and 1 C at 1.48 to 1.49 Å", "N2": "3 O (1 at 1.24 and 2 at 1.26 Å)"}, "lowest_mixture_of_other_formulas": [{"formula": "(NH4)4(CO3)(HCO3)2·H2O", "space_group": "Fmm2", "share_of_atoms": 0.597, "formation_energy_eV_per_atom": -0.915, "structure_is_from": "the Materials Project"}, {"formula": "(NH4)2CO3·H2O", "space_group": "Pnma", "share_of_atoms": 0.274, "formation_energy_eV_per_atom": -0.855, "structure_is_from": "OQMD"}, {"formula": "C", "share_of_atoms": 0.129}], "energy_above_that_mixture_meV_per_atom": 240}, "measured": ["Measured at an unlisted temperature: a = 7.858 Å, b = 5.452 Å, c = 12.828 Å and β = 94.73° (Acta Crystallographica C, 2001; COD 2012097). The relaxed volume is 6.3% smaller. In the measured cell, the relaxed fractional coordinates put every atom but H within 0.20 Å of its measured place, and every H within 0.26 Å. A measured place of H is often rough, above all where it was found with X-rays, which hardly see H and put it too near the atom that it is bonded to.", "Measured: volume 8.63 Å³/atom (98 K, diffraction)."], "notes_on_the_results": {"notes": ["DFT reaches this structure both by itself and after a learned potential has taken the relaxation's first steps. No distortion of lower symmetry was looked for, except any that an order of spins or orbitals brings, so the crystal may be unstable against one.", "Its volume ends 6% smaller than in the measured structure from which it began. The calculation leaves out thermal and zero-point expansion.", "The strongest bonds, judged by their lengths, form separate C₆H₁₅O₄N₂ and NO₃ groups, and the shortest contact between those is H–O at 1.72 Å. That joins two of one kind of part, and not parts of different kinds. Between atoms other than H it is O–N at 2.75 Å.", "No moments survive from a start with parallel spins.", "The band gap is direct, at the zone-boundary point k = (0.5, 0, −0.5). Here k is in the reciprocal axes of the conventional cell."]}, "run_times": {"relaxation_and_ground_state": ["The learned potential PET-MAD, first guess at the structure, which DFT may not use (62 atoms): 35 s on 4 vCPUs (AMD EPYC).", "r²SCAN+rVV10 single point, 2 runs (62 atoms, 18 k-points, spin-polarised): 20 to 27 s each on 16 vCPUs.", "r²SCAN+rVV10 relaxation, 4 runs (62 atoms): from 12 s (18 k-points, 5 steps) to 31 s (18 k-points, 13 steps) on 16 vCPUs (AMD EPYC), summing to 77 s.", "r²SCAN+rVV10 single point with band energies, 2 runs (62 atoms, 18 k-points): 16 s (bands at 37 k-points) and 22 s (bands at 74 k-points) on 16 vCPUs (AMD EPYC).", "Together these used 46 vCPU-minutes."]}}